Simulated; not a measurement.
{"fragment": "NO", "formula": "NO", "covered_by": "PF3*, 3 in the cell, or 2.9 a nm²", "face": "Ru(0001)", "about": "Part of a network of reactions for the thermal atomic layer deposition of Ru on itself. The slab was cut from the crystal at rev-vdW-DF2's lattice (a = 2.711, c = 4.276 Å), and is 6.4 Å thick, with its lowest 50% of atoms held. In rev-vdW-DF2's tests of this slab with Cl, CO and an adatom, a finer k-mesh than the energies' moved an energy of adsorption by up to 0.01 eV (0.5%), a wider cell (where the site was the same) by 0.01 eV (0.6%), and more held layers by 0.07 eV (3.3%), where the percentages are of those energies' mean size.", "method": "Plane-wave PAW DFT in our DFT code. rev-vdW-DF2 made the structures and vibrations, from starts that learned potentials proposed, and r²SCAN+rVV10, optB88-vdW and RPBE are single points on those structures. optB88-vdW is close kin to rev-vdW-DF2, so their agreement shows little. RPBE has no dispersion, so it binds large fragments too weakly, to the slab and to each other. A star marks what is adsorbed. Energies are electronic, with no zero-point energy unless they say so. PET-MAD ran with D3 dispersion. The slab is Ru64, with its lowest 32 atoms held, in a cell of 1.02 nm² by 22.5 Å, with a dipole correction. Its k-mesh is 2×2 shifted for structures and 3×3 shifted for energies, which are extrapolated from a Gaussian smearing of 0.2 eV. Each energy had a search for lower electronic states. rev-vdW-DF2's also tested for a magnet, and the other methods have spin only where it found one. In a bond or a structure the slab's atoms are marked (s) and the layer's (l), and z is from the slab's highest atom under the layer alone. Atoms count as bonded within 1.22 times the sum of their covalent radii plus 0.1 Å, and hollows of different stacking aren't told apart. Wavenumbers are with the slab held still, so by the reduced mass the stretch of a bond to one of its atoms is too low, by up to about half where that atom is much the lighter. The layer is held still too, so the stretch of a heavy atom's bond to one of its light atoms can be several times too low. The layer's copies are spectators, and whatever the equation names is added to them. Every structure has that same count, which stay whole on the slab but are arranged anew, and its energy is taken against the layer alone, as its own search arranged it, which needn't be the lowest way. What is added can squeeze the spectators into the rest of a small cell, which can cost more than on a wide face at this coverage. Only a metal atom that is added, bare or in a complex, may bond to spectators, and not if one of its ligands is their like. Any other bond to one counts as another species, and so as another step. Whether such a layer would form, or last at a process's temperature, isn't tested here.", "the_layer_alone_in_rev-vdW-DF2": {"copies_by_their_bonds": {"P to 1 Ru": 3}}, "known_errors": ["Against 9 binding energies of H, O and small molecules on Ru, Rh and Ir, derived from measurements, the mean absolute error was 0.33 eV (29% of the mean size) in rev-vdW-DF2, 0.49 (43%) in r²SCAN+rVV10, 0.33 (29%) in optB88-vdW and 0.29 (25%) in RPBE. In rev-vdW-DF2, all of them were too strong. RPBE's error is mostly that of NH₃ and two alkanes, which it binds too weakly or not at all. In rev-vdW-DF2, 7 differences between them of over 0.2 eV (0.61 on average) were 25% off, and 100% had the right sign. So rev-vdW-DF2 missed our pass mark (0.2 eV and 25%, with differences under 50% off and 85% right in sign). Trends between faces are barely tested. No measured case had a halogen, a precursor or a large ligand, or was on Mo or a compound.", "That check is of clean faces. Among spectators only two values were checked, water's binding among O on Ru and CO's barrier to burning among O on Rh (with 0.44 of a layer, against the measured 0.5), and the mean absolute error was 0.18 eV (20% of the mean size) in rev-vdW-DF2, 0.33 (37%) in r²SCAN+rVV10, 0.18 (21%) in optB88-vdW and 0.27 (30%) in RPBE. These are too few for a pass.", "A lower arrangement may exist. A fragment that is no step's reactant has seldom had such a start.", "Of 161 random states and tops on covered faces, a search twice as long from another seed found one lower by over 0.1 eV for 29 (18%), by 1.12 eV at most, and only a higher one for 25. It found one for 1 of the 2 that had none.", "In 14 random cases with no spin in the narrower cells, VASP's r²SCAN+rVV10 gave the saddles' heights over their two ends within 0.008 eV of this program's on average (1.0% of their mean size), and 0.04 eV at worst."], "search": "The learned potential PET-MAD relaxed 72 starts, and then 32 changes to the lowest. Another learned potential relaxed the lowest again. DFT relaxed 5 of the proposed structures.", "reaction": "NO(g) → NO*", "its_energy_eV": {"covered": {"rev-vdW-DF2": -2.83, "r²SCAN+rVV10": -2.86, "optB88-vdW": -2.77, "RPBE": -2.06, "range": "0.80 eV, 30% of their mean size (0.09 eV without RPBE)", "signs": "agree"}, "clean": {"rev-vdW-DF2": -2.86, "r²SCAN+rVV10": -2.9, "optB88-vdW": -2.79, "RPBE": -2.18}}, "rise_from_the_clean_face_eV": {"rev-vdW-DF2": 0.04, "r²SCAN+rVV10": 0.04, "optB88-vdW": 0.02, "RPBE": 0.12, "range": "0.10 eV, of values near zero (0.02 eV without RPBE)", "signs": "too near zero to tell"}, "in_rev-vdW-DF2": {"bonded": "N to 3 Ru", "bonded_on_the_clean_face": "N to 3 Ru", "bonds_to_the_slab_Å": {"N1–Ru(s)": [2.03, 2.04, 2.04]}, "own_bonds_Å": {"N1–O2": 1.22}, "bader_charge_e": -0.63, "bader_charges_e": {"N1": -0.24, "O2": -0.4}, "work_function_eV": {"the_layer_alone": 5.68, "with_it": 5.82}, "wavenumbers_cm-1": "145 153 329 379 384 1408", "to_the_nearest_spectators_Å": ["O2–F(l) 3.05", "O2–F(l) 3.35", "O2–F(l) 4.19"], "structure_Å": "N1 0.00 0.00 1.22; O2 0.02 -0.02 2.44; Ru(s) -1.41 -0.80 -0.03; Ru(s) 1.38 -0.80 -0.05; Ru(s) 0.01 1.62 -0.03; F(l) -1.39 2.62 3.03; F(l) 3.30 0.48 2.94; F(l) -0.93 -4.07 2.95"}, "run_times": ["a search for a fragment's layers with the learned potential PET-MAD (96 atoms): 1,696 s on 16 vCPUs (AMD EPYC).", "anneals by molecular dynamics, and relaxations with a learned potential, and not DFT (76 atoms): 89 s on one shared H100.", "relaxations with a learned potential, and not DFT, 2 runs (76 to 78 atoms): 2 to 3 s each on one shared H100.", "rev-vdW-DF2 relaxation of a slab in our DFT code, 9 runs (76 to 78 atoms): 71 to 470 s each on 16 vCPUs (AMD EPYC, Intel Xeon).", "rev-vdW-DF2 single point on a slab in our DFT code, with a search for lower electronic states, 3 runs (76 to 78 atoms): 54 to 229 s each on 16 vCPUs (AMD EPYC, Intel Xeon).", "a search for a fragment's poses with the learned potential PET-MAD (66 atoms): 95 s on 16 vCPUs (AMD EPYC).", "a search for a fragment's poses among spectators with the learned potential PET-MAD (78 atoms): 267 s on 16 vCPUs (AMD EPYC).", "r²SCAN+rVV10 single point on a slab in our DFT code, with a search for lower electronic states, 2 runs (76 to 78 atoms): 126 to 318 s each on 16 vCPUs (AMD EPYC, Intel Xeon).", "optB88-vdW single point on a slab in our DFT code, with a search for lower electronic states, 2 runs (76 to 78 atoms): 47 to 224 s each on 16 vCPUs (AMD EPYC, Intel Xeon).", "RPBE single point on a slab in our DFT code, with a search for lower electronic states, 2 runs (76 to 78 atoms): 32 to 54 s each on 16 vCPUs (AMD EPYC).", "rev-vdW-DF2 force constants of an adsorbate by finite differences in our DFT code (78 atoms): 139 s on 16 vCPUs (AMD EPYC)."]}